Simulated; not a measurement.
{"kind": "the pinning of a ferroelectric domain wall by a point defect", "material": "Hf₀.₅Zr₀.₅O₂ (ordered, in planes that alternate along c)", "phase": "the polar orthorhombic phase (Pca2₁), with its long axis a, its polar and spacer layers of oxygen stacked along b, and its polar axis c. Its non-polar parent is taken as the cubic fluorite", "condition": "on its own relaxed lattice", "wall": "180° wall on (100), with the tetragonal pattern reversed and the polar layers in register", "domains": "B is A under the operation (a,b,−c) about a cation's site of the cubic fluorite. The tetragonal pattern is the oxygen columns' alternating shift along a.", "route": "As the wall moves, the threefold oxygens pass through the cations' plane, into the next tetrahedron along c.", "defect": "Y in place of Hf paired with a vacancy of O, with a charge of +1", "site": "at (0, 0, 0) and (0.25, −0.25, 0.25) of the non-polar parent's cell. The oxygen's site has 3 cation neighbours in A and 3 in B", "method": "Plane-wave PAW DFT at 0 K, with no applied field and no zero-point energy, in our DFT code, whose builds are named with the runs below. The main method is r²SCAN+rVV10, on whose forces the structures were relaxed. The periodic cell has 192 sites and two walls, and is 42 Å long. Its vectors are held at the clean cell's, midway through a step. The defect repeats every 7.1 Å along the wall, one to 51 Å², and every energy is for that area. A uniform background balances its charge, with no correction. Its images make a charged sheet, whose field can attract a wall that is more polarisable than a domain. One wall was put at 6 places, 2.6 Å apart. At each, the defect began on its own site, wherever the switching had carried that, and its diffusion wasn't searched. Deep in a domain the defect lies 12.3 Å or more from either wall. Each time DFT relaxed it, the learned potential PET-MAD then relaxed 11 shaken copies, and DFT tried the lowest other forms that it found, and those from the wall's other places, if any. PET-MAD also relaxed up to 28 starts each time with one nearby oxygen moved by about 1 Å. DFT tried up to three low forms from those, and any like forms from the other places, short of a hop, which lowered none of the structures. Switching carries one part of the defect along, and a wall that leaves it behind wasn't calculated. A wall's stated distance leaves out any slide or lean of under a fifth of a step. At its lowest place, the host's moves and any empty site count from a clean cell whose wall lies only about there, which can shift them by 0.1 Å or more. A climbing elastic band joins each place to the next. It began on the clean wall's path, and on another too where PET-MAD found a lower one from other orders of the moving rows. The values in r²SCAN, PBEsol, LDA and HSE06 are single points on the main method's structures, stretched to each one's own lattice, which tend to agree better than separate relaxations would. Our DFT code's energies are on a shifted 2×2×1 k-mesh, at a cutoff of 540 eV (510 in HSE06). Its search for lower electronic states was on for each of those points, which were closed shells, without spin.", "numerical_checks": "For 55 cases in AlN, GaN and ZnO, a cell of 1.5 or 2 times the area, with longer columns, changed 54 bindings by 0.012 eV on average (7% of their mean size, and 0.15 eV at most, though some under 0.04 eV rose by half or more), and one by 0.22 eV, or 46% (GaN's N vacancy with a charge of +3, which took another form in the wider cell). But the barrier through the defect, less the clean wall's, fell in 46 of the 47 that have one, on average by about 100% of its mean size, and in nine enough to change its sign. For three defects in PbTiO₃, at 2.25 times the area, those two changes were 27% and 87%. For six at HfO₂'s Pbca wall, at twice the area, they were 7% and 104%, and for a charged vacancy the second changed sign. At another of HfO₂'s (010) walls three bindings fell by 8 to 38%, most for a charged vacancy that had held the wall partway through a step. So barriers, and such bindings, hold only for the cell that is named. Other walls of fluorites, and the niobates, hadn't been compared so. In 16 cases VASP's bindings on the same structures differed by 4% on average. Three times as many shaken copies changed none of 15 defects in AlN, HfO₂ and PbTiO₃ by over 1 meV, but shakes can miss a lower form altogether. Only fluorites can have had such starts, and the method says if they did. ", "series": ["The 180° wall on (100), with the tetragonal pattern reversed and the polar layers in register, moving so that the threefold oxygens pass through the cations' plane, into the next tetrahedron along c, in Hf₀.₅Zr₀.₅O₂ (ordered, in planes that alternate along c), on its own relaxed lattice, with a defect at (0, 0, 0) and (0.25, −0.25, 0.25) of the non-polar parent's cell, in a supercell of 192 sites, changing the defect", "The 180° wall on (100), with the tetragonal pattern reversed and the polar layers in register, moving so that the threefold oxygens pass through the cations' plane, into the next tetrahedron along c, with Y in place of a cation paired with a vacancy of O, with a charge of +1, at (0, 0, 0) and (0.25, −0.25, 0.25) of the non-polar parent's cell, in a supercell of 192 sites, changing the crystal"], "lab_check": "No measured wall energy, barrier or binding energy was found for HfO₂ or ZrO₂, so these values are unchecked. Of the first twelve 180° walls calculated in Hf₀.₅Zr₀.₅O₂, the main method's lowest is the one that is locally Pbca, which is the one that has been imaged (PMC8814215). That is a weak test, since earlier calculations agree. A preprint's line scans find more La at two of HfO₂'s walls than in the domains (arXiv:2603.15041), and our mark, set beforehand, was that La paired with a vacancy binds by over 0.05 eV at more than half of the walls. It does so at four of the six that were calculated, one of them by only 0.07 eV, and the other two give no binding, since the vacancy hops. That too is weak, as it tests only a sign, and our rule for telling a hop was settled after those runs.", "doubts": ["Some of these results are doubtful; see the notes after them."], "frame": "The wall lies in the xy plane, with the domain A above it and B below, and a step moves it upwards, so that B grows. From the non-polar parent, A's cations are shifted against its anions towards +x, and B's towards −x, and at a 90° wall both towards +z as well. A row is a line of atoms along x.", "meanings": "The binding energy is how far the lowest of the wall's places lies below the defect deep in the domain that it prefers. It's about zero or negative for a defect that repels the wall. It's counted from the named site, and another may be far lower even in a domain.", "binding_energy_eV": {"r²SCAN+rVV10": 1.267, "r²SCAN": 1.319, "PBEsol": 1.19, "LDA": 1.168, "HSE06": 1.388}, "energy_deep_in_B_less_that_deep_in_A_eV": {"r²SCAN+rVV10": -0.008, "r²SCAN": -0.006, "PBEsol": -0.006, "LDA": -0.007, "HSE06": -0.006}, "clean_wall's_barrier_eV": {"r²SCAN+rVV10": 0.112, "r²SCAN": 0.105, "PBEsol": 0.116, "LDA": 0.138, "HSE06": 0.106}, "agreement": "The methods agree on the sign of the defect's binding energy to the wall, and span 16% of the largest value.", "as_the_wall_passes": {"states": ["defect deep in A", "wall 7.2 Å below the pair's middle", "top of band 1", "wall 4.5 Å below the pair's middle", "top of band 2", "wall 0.7 Å above the pair's middle", "top of band 3", "wall 4.2 Å above the pair's middle, after a hop", "defect deep in B"], "energies_eV": {"r²SCAN+rVV10": [0.0, 0.004, 0.103, -0.001, 0.084, -1.275, -0.088, -1.02, -0.008], "r²SCAN": [0.0, 0.004, 0.09, -0.003, 0.073, -1.325, -0.132, -1.084, -0.006], "PBEsol": [0.0, 0.003, 0.099, -0.002, 0.092, -1.197, -0.101, -0.95, -0.006], "LDA": [0.0, 0.004, 0.125, 0.001, 0.118, -1.175, -0.056, -0.898, -0.007], "HSE06": [0.0, 0.004, 0.085, -0.001, 0.081, -1.394, -0.155, -1.126, -0.006]}}, "in_r²SCAN+rVV10": {"clean_wall_energy_mJ_per_m2": 250, "single_domain": {"lattice_Å": {"a": 5.251, "b": 5.039, "c": 5.063}, "change_of_polarisation_as_the_wall_passes_by_Berry_phases_µC_per_cm2": 134.4}, "deep_in_A": {"Y in place of Hf": {"distances_to_the_nearest_counter_ions_Å": [2.11, 2.12, 2.26, 2.26, 2.28, 2.32, 2.99, 3.4], "Bader_charge": 2.22}, "a vacancy of O": {"distances_of_the_nearest_counter_ions_from_the_empty_site_Å": [2.26, 2.3, 2.33, 3.25]}, "from_the_first_part_to_the_second_Å": [0.82, -1.0, 1.94], "furthest_move_of_a_host_atom": "O, by 0.33 Å"}, "deep_in_B": {"Y in place of Hf": {"distances_to_the_nearest_counter_ions_Å": [2.11, 2.12, 2.26, 2.26, 2.28, 2.32, 2.99, 3.4], "Bader_charge": 2.22}, "a vacancy of O": {"distances_of_the_nearest_counter_ions_from_the_empty_site_Å": [2.25, 2.31, 2.33, 3.25]}, "from_the_first_part_to_the_second_Å": [-0.81, -1.0, 1.94], "furthest_move_of_a_host_atom": "O, by 0.33 Å"}, "at_the_lowest_of_the_wall's_places": {"Y in place of Hf": {"distances_to_the_nearest_counter_ions_Å": [2.14, 2.14, 2.25, 2.26, 2.28, 2.39, 2.99, 3.07], "Bader_charge": 2.23}, "a vacancy of O": {"distances_of_the_nearest_counter_ions_from_the_empty_site_Å": [2.19, 2.2, 2.48, 3.07]}, "from_the_first_part_to_the_second_Å": [0.24, -0.89, 1.99], "furthest_move_of_a_host_atom": "O, by 0.72 Å"}}, "from_the_last_filled_level_to_the_first_empty_one_on_the_k-mesh_deep_in_A_deep_in_B_and_at_the_lowest_place_eV": {"about": "The charged sheet bends the bands across this cell, which can narrow these by 1 eV or more, and in a squat cell its images can widen them. So they're neither the crystal's gap nor a lone defect's level.", "r²SCAN+rVV10": [2.71, 2.79, 3.84], "HSE06": [3.75, 3.83, 4.88], "with_the_walls_and_no_defect": {"r²SCAN+rVV10": 4.36, "HSE06": 5.48}}, "structure_in_r²SCAN+rVV10": {"about": "The atoms within 3.9 Å of the first-named part of the defect at the lowest of the wall's places, in Å from it.", "atoms": ["Y 0.000 0.000 0.000", "O -0.593 -1.968 -0.598", "O 1.323 0.999 -1.358", "O -1.321 1.190 1.383", "O -1.295 1.079 -1.502", "O 1.739 -1.104 0.969", "O 1.276 1.530 1.323", "O -2.825 -0.848 0.483", "O 1.814 -1.665 -1.840", "O -0.665 3.270 -0.536", "Hf 0.039 2.326 -2.529", "Zr -2.549 2.325 -0.188", "Zr 2.575 2.293 -0.222", "O -0.638 -1.004 -3.285", "Zr 2.505 -0.011 2.468", "Hf -0.068 2.296 2.731", "Zr -2.691 -0.069 2.414", "Hf 0.012 -2.749 -2.469", "Zr 2.514 -2.714 -0.188", "Zr -2.487 -2.746 -0.222", "Zr -2.507 -0.012 -2.855", "Zr 2.541 -0.008 -2.847", "O -1.750 -1.763 2.981"]}, "notes_on_the_results": {"doubts": ["In 1 of the 9 states, which are marked below, an atom has entered the vacancy's cage of counter-ions or gone over halfway to its site, or lies over 1.8 Å off the clean wall's path. Their energies include that hop, so no binding, barrier or difference between the domains is given that would rest on them.", "At 3 of its places the flat wall was no minimum, and all or part of it moved with no barrier."]}, "run_times": ["r²SCAN+rVV10 relaxation of the unit cell in our DFT code, with starts or steps proposed by the learned potential PET-MAD, and its Berry phases (12 atoms): 55 s on 8 vCPUs (AMD EPYC).", "r²SCAN+rVV10 relaxations and elastic bands of a clean wall in our DFT code, with starts or steps proposed by the learned potential PET-MAD and a rough term for long-range fields (96 atoms): 1,049 s on 16 vCPUs (AMD EPYC).", "r²SCAN+rVV10 single points in our DFT code, with a search for lower electronic states, 3 runs (96 to 192 atoms): 514 to 2,634 s each on 16 vCPUs (AMD EPYC, Intel Xeon).", "r²SCAN+rVV10 relaxations and elastic bands of the clean wall in the defect's cell, in our DFT code, with starts or steps proposed by the learned potential PET-MAD (192 atoms): 2,527 s on 32 vCPUs (AMD EPYC).", "r²SCAN+rVV10 relaxations of the defect with the wall at one place, in our DFT code, with starts or steps proposed by the learned potential PET-MAD, 8 runs (191 atoms): 293 to 1,537 s each on 16 vCPUs (AMD EPYC, Intel Xeon).", "r²SCAN+rVV10 relaxations in our DFT code, where the defect's forms at the wall's places differed, from each other's (191 atoms): 2,370 s on 16 vCPUs (AMD EPYC 9R45).", "a search by the learned potential PET-MAD for forms of the defect with one anion moved far, and r²SCAN+rVV10 relaxations in our DFT code of any low ones, 8 runs (191 atoms): 264 to 550 s each on 16 vCPUs (AMD EPYC, AMD EPYC 9755, Intel Xeon, Intel Xeon 6975P-C).", "r²SCAN+rVV10 elastic bands of one step of the wall, in our DFT code, with starts or steps proposed by the learned potential PET-MAD, 3 runs (191 atoms): 1,828 to 2,577 s each on 16 vCPUs (AMD EPYC, Intel Xeon).", "r²SCAN relaxation of the unit cell in our DFT code, with starts or steps proposed by the learned potential PET-MAD, and its Berry phases (12 atoms): 61 s on 8 vCPUs (AMD EPYC).", "r²SCAN single points in our DFT code, with a search for lower electronic states, 2 runs (191 to 192 atoms): 1,567 to 3,036 s each on 16 vCPUs (AMD EPYC, Intel Xeon).", "PBEsol relaxation of the unit cell in our DFT code, with starts or steps proposed by the learned potential PET-MAD, and its Berry phases (12 atoms): 62 s on 8 vCPUs (AMD EPYC).", "PBEsol single points in our DFT code, with a search for lower electronic states, 2 runs (191 to 192 atoms): 370 to 615 s each on 16 vCPUs (Intel Xeon, Intel Xeon 6975P-C).", "LDA relaxation of the unit cell in our DFT code, with starts or steps proposed by the learned potential PET-MAD, and its Berry phases (12 atoms): 55 s on 8 vCPUs (AMD EPYC).", "LDA single points in our DFT code, with a search for lower electronic states, 2 runs (191 to 192 atoms): 613 to 855 s each on 16 vCPUs (Intel Xeon).", "HSE06 relaxation of the unit cell in our DFT code, with starts or steps proposed by the learned potential PET-MAD (12 atoms): 60 s on 8 vCPUs (AMD EPYC).", "HSE06 single points in our DFT code, with a search for lower electronic states, 2 runs (191 to 192 atoms): 3,895 to 5,542 s each on 32 vCPUs (AMD EPYC)."]}